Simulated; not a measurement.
{"formula": "PuGe3", "space_group": "Pm-3m", "property": "magnetic ground state among collinear orders", "method": {"name": "r²SCAN", "program": "dft", "known_error": "On compounds of Ce, Yb and the actinides in our tests, it told rightly whether a magnet has a net moment or is an antiferromagnet in 29 of 41, and gave moments to 30 of 43 that have no magnetic order."}, "notes": ["The moments are spins alone, and a site's is that within a sphere whose radius is about 0.4 of its atom's shortest bond.", "The values with spin–orbit coupling rest on a further run, with no atom moved and the spins started along c. All the others leave it out.", "A partly filled 5f shell has several states in r²SCAN, and a calculation can end in one that is up to 0.1 eV per atom above the lowest, with another gap and another ranking of the magnetic orders. In our tests, r²SCAN's volumes for metals with moments on plutonium ran from 6% too small to 10% too large.", "The moments on plutonium are the spins alone, without the orbital moment, which opposes the spin and is usually as large or larger. The real moments on plutonium, and their order, may be quite different, and in many such metals they vanish. With five 5f electrons plutonium's real moment is about 1 μB at most, and with six it is zero, so a larger spin here doesn't mean a larger real moment.", "The fillings of the 5f orbitals in these states weren't compared, so some of the difference between them may not be a coupling of the spins.", "DFT can miss strong correlation in the 5f bands of plutonium, so the real states at the Fermi level may be quite different.", "r²SCAN can give a metal moments that are too large, or that the real one lacks, and can choose the wrong order."], "caution": "Some of these results are doubtful; see the notes after them.", "structure": {"cell": {"a": 4.257}, "sites": [["Pu", "1a", 0, 0, 0], ["Ge", "3c", 0, 0.5, 0.5]], "relaxed_in": "r²SCAN", "starting_structure": "a calculated one from the Materials Project"}, "values": {"magnetic_order": "antiferromagnetic", "kind_of_order_is_decided_in_this_method": true, "net_moment_μB_per_formula_unit": 0.0, "site_moments_μB": {"Pu": [4.86, -4.86]}, "with_spin_orbit": {"sizes_of_spin_moments_μB": {"Pu": 4.58}}, "without_it_on_the_same_k_points": {"sizes_of_spin_moments_μB": {"Pu": 4.86}}, "list_of_orders": [{"order": "spins opposed in all of the Pu–Pu pairs at 4.27 Å", "energy_meV_per_magnetic_atom": -116}, {"order": "the ground state's order (spins opposed in 2/3 of the Pu–Pu pairs at 4.27 Å)", "energy_meV_per_magnetic_atom": -107}, {"order": "spins opposed in 1/3 of the Pu–Pu pairs at 4.27 Å", "energy_meV_per_magnetic_atom": -63}, {"order": "parallel spins", "energy_meV_per_magnetic_atom": 0}]}, "ground_state": {"method": "r²SCAN", "program": "dft", "energy_above_hull_meV_per_atom": 16}, "notes_on_the_results": {"notes": ["By their coarse meshes of k-points, the list's energies can be several meV off.", "Learned potentials relaxed some other structures of this formula and put them higher, and DFT didn't calculate them, so one may still be lower.", "Spins are opposed in 2/3 of the Pu–Pu pairs at 4.26 Å and in 2/3 at 6.02 Å. The spins form alternating (110) layers, 3.0 Å apart.", "This is the lowest state found from four collinear starts. The list's distances and energies, per Pu, are from rougher runs with fewer k-points, on the structure relaxed from parallel spins. With the two compared states relaxed and with the full k-points, this state lies 123 meV per Pu below parallel spins. The order that is lowest in the list ends 8.7 meV per Pu above this one.", "In its magnetic order, a distortion strains the crystal by up to 1.4%, which is averaged out in the structure that is given."]}}